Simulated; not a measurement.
{"formula": "Sr2Ni4SbAs3", "space_group": "P-4m2", "property": "band gap", "method": {"name": "HSE06, without phonons or spin–orbit coupling", "program": "dft", "known_error": "In our tests HSE06 closed several narrow gaps, of up to 0.3 eV, and an optical one of 0.75 eV. A zero can also be false where the real crystal has a lower symmetry."}, "structure": {"cell": {"a": 4.289, "c": 9.808}, "sites": [["Sr", "2g", 0, 0.5, 0.2383], ["Ni", "1a", 0, 0, 0], ["Ni", "1b", 0.5, 0.5, 0], ["Ni", "2g", 0, 0.5, 0.6312], ["Sb", "1c", 0.5, 0.5, 0.5], ["As", "1d", 0, 0, 0.5], ["As", "2g", 0, 0.5, 0.8786]], "relaxed_in": "r²SCAN", "starting_structure": "a calculated one from the Alexandria database"}, "values": {"band_gap_eV": 0.0, "band_gap_with_spin_orbit_eV": null}, "ground_state": {"method": "r²SCAN", "program": "dft", "energy_above_hull_meV_per_atom": 69, "band_gap_eV": 0.0, "band_gap_with_spin_orbit_eV": 0.0, "magnetic_order": "none"}, "notes_on_the_results": {"notes": ["HSE06 with spin–orbit coupling wasn't run, since so plain a metal would have no gap with it either."]}, "run_times": {"this_property": ["HSE06 single point with band energies (10 atoms, 147 k-points, bands at 6 k-points): 68 s on 16 vCPUs (Intel Xeon)."]}}